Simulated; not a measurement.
{"formula": "Rb3K2TlF6", "space_group": "C2/m", "property": "Bader charges", "method": {"name": "r²SCAN, with Bader's analysis of the density", "program": "our DFT code", "known_error": "In our tests on over 100 crystals, our DFT code's and VASP's mean charges of an element differed by 0.01 e in the median, and by about 0.3 e at most, in perchlorates, where our DFT code's match a calculation with all the electrons."}, "notes": ["A Bader charge is not an oxidation state: in a salt it's usually smaller, and in an alloy it also counts how the atoms share the space.", "Our own script averages the atoms' charges, and gives any maximum of the density on a bond between two like atoms of a non-metal or metalloid to those atoms.", "The values leave out spin–orbit coupling.", "The remaining notes are on the crystal's structure and ground state.", "Without spin–orbit coupling, the gap in r²SCAN of a halide of Tl or Pb is typically about 10% too narrow.", "With spin–orbit coupling a gap in r²SCAN is usually too narrow, so it needn't be nearer the real one than the gap without."], "values": {"mean_charges_e": {"Rb": 0.88, "K": 0.88, "Tl": 0.82, "F": -0.87}, "mean_basin_volumes_Å3": {"Rb": 25.6, "K": 20.1, "Tl": 29.3, "F": 17.7}}, "structure": {"cell": {"a": 17.004, "b": 3.9, "c": 7.824, "beta": 103.3}, "sites": [["Rb", "2a", 0, 0, 0], ["Rb", "4i", 0.3344, 0, 0.6675], ["K", "4i", 0.3323, 0, 0.1647], ["Tl", "2c", 0, 0, 0.5], ["F", "4i", 0.1672, 0, 0.5942], ["F", "4i", 0.17, 0, 0.0758], ["F", "4i", 0.4953, 0, 0.2473]], "relaxed_in": "r²SCAN", "starting_structure": "a calculated one from the Alexandria database"}, "ground_state": {"method": "r²SCAN", "program": "our DFT code", "energy_above_hull_meV_per_atom": 13, "magnetic_order": "none"}, "run_times": {"this_property": ["Our DFT code, r²SCAN single point with Bader charges (12 atoms, 160 k-points): 10 s on 4 vCPUs (AMD EPYC)."]}}